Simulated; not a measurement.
{"film": "amorphous In–Ga–Zn oxide (In:Ga:Zn = 2:1:3)", "defect": "an oxygen vacancy", "method": "Plane-wave PAW DFT in VASP 6.6.1, with the potentials In_d, Ga_d_GW, Zn, O and H, at 450 eV, in a periodic amorphous cell of about 72 metal atoms, made self-consistent at the one k-point (¼, ¼, ¼). Each run begins with a rough one in PBEsol, which in a charged cell gives a BRMIX warning, as it starts from neutral atoms. Every run is a single point at a structure that r²SCAN relaxed in our DFT code, in a cell that a learned potential had quenched. A defect's structure is a minimum from a search about one site. It needn't be the lowest there, nor its charge the stable one. The cell has one defect for about 100 O, and a uniform background cancels any charge. Its O are matched to the perfect film's by the least movement, which also names any vacant site, and a distance from the defect is from the nearest of that site and its H. The O K edge is the absorption of X-rays by one O's 1s electron, in the dipole approximation, as the mean of three polarisations. The cell is made self-consistent, without spin, with a whole 1s electron or half of one taken from that O and from the cell, in the meta-GGA r²SCAN or LAK. With that density held, the empty levels are found at four special k-points. A line's energy is its level, plus the cost in total energy of the whole hole in the same functional, plus one constant for each method, which puts crystalline ZnO's highest peak at 537.6 eV, the median of seven published spectra, which span 1.1 eV. Lines are Gaussians, 1 eV wide at half height, and there are no vibrations or excitations of a second electron. Everything is for 528 to 548 eV. The edge is where the cross-section first reaches 0.25 Mb, the mean energy is weighted by it, and a peak is a maximum that stands out by 3% of the highest. An initial-state shift is the depth of r²SCAN's 1s level with no hole, less the mean in the perfect cell. For that, the levels of the half of the atoms that lie furthest from the defect are aligned with the perfect cell's. The O is the hydroxyl's, or at a vacancy the one within 4 Å whose level the vacancy changes most, up or down. It's compared with the O at the same site of the perfect film. A film's spectrum would be the mean over all its O. The initial-state shifts aren't corrected for the charged defect's periodic images or background. In, Ga and Zn count as bonded to O within 2.65, 2.35 and 2.5 Å, and to H within 2.45, 2.2 and 2.25, and H to O within 1.3.", "film's_making": "The film is modelled by 7 cubic, periodic and stoichiometric cells of 162 atoms, with no surface and no hydrogen of their own. A learned potential cooled each from a melt, at 10 K/ps from 1,900 to 700 K, at no pressure. 3 more of this film's cells were dropped for beginning to crystallise. r²SCAN relaxed the cells to zero pressure, though a cube keeps a shear stress of about 1 GPa, and aged them: it put a vacancy (neutral, and +2) or a proton at each O, or a hydride beside each metal atom, relaxed, undid that and relaxed again, and kept any form that was over 0.04 eV lower with no O–O or metal–metal bond. A wider search can still find lower ones. A sputtered or ALD film isn't made so, and its structure may differ.", "known_errors": "At three sites in r²SCAN with a whole hole, a 3×3×3 mesh in place of the four k-points changed the cross-section by 1% on average, and moved the edge and peaks by at most 0.1 eV, though a faint peak can come or go. No larger cell was tried, and no second code has repeated a spectrum.", "lab_check": "Six measured peaks of crystalline β-Ga₂O₃, In₂O₃ and Mg(OH)₂ were compared with our nearest ones. On the scale that we had fixed beforehand, from the highest peaks of ZnO and MgO, r²SCAN's with a whole hole were 1.0 eV off on average, or 30% of the peaks' spacing, which misses our bar of 15%. That matched different peaks of MgO, so after seeing the spectra we set the scale here on ZnO alone. On it the miss is 0.5 eV (15%) with a whole hole in either functional, which is no fresh test. Half a hole does as well on the oxides, but gives no separate first peak in the hydroxide. The heights weren't checked, and we found no measured spectrum of a film like these or of a defect.", "series": "O K edges: oxygen vacancies in amorphous In–Ga–Zn oxide (In:Ga:Zn = 2:1:3)", "cell": {"name": "cell 7, site 161", "atoms_with_no_defect": "In24 Ga12 Zn36 O90", "side_Å": 12.76, "film's_density_g/cm³": 6.06}, "charge": "+2", "metals_about_the_vacant_site_in_the_perfect_film": "In2Zn2", "atoms_within_4_Å_of_the_defect_or_described_below,_by_their_numbers_in_this_cell,_xyz_in_Å": "the vacant site: 0.00 0.00 0.00; In 11: 0.64 0.40 -2.22; In 9: -0.48 2.47 0.45; O 93: -0.36 1.47 2.21; Zn 56: 0.79 -1.80 1.88; O 150: -2.15 1.56 -0.60; O 121: 1.27 -1.57 -1.93; O 117: 2.24 -0.50 1.74; O 96: 0.22 2.47 -1.65; O 120: -2.44 -0.59 1.67; Zn 63: -3.00 -0.24 -0.20; O 138: 2.58 1.26 -1.03; O 94: -1.24 -0.39 -2.80; Zn 61: 2.57 1.35 1.06; O 100: 0.75 -3.27 0.65; O 75: -2.58 -2.23 -0.58; Ga 24: -2.08 0.95 2.66; O 133: 1.54 3.07 0.89; Zn 44: -1.82 -2.19 -2.39; Zn 57: 2.15 -2.92 -0.81; Zn 60: -1.23 -3.56 0.24", "O": "atom 96", "is": "the most changed O within 4 Å", "neighbours_(and_how_many_O_each_metal_has)": "In at 2.16 Å (6 O), In at 2.17 Å (6 O), In at 2.19 Å (5 O), In at 2.20 Å (5 O)", "from_the_defect_Å": 2.98, "in_the_perfect_film": "In at 2.12 Å (6 O), In at 2.13 Å (6 O), In at 2.21 Å (6 O), In at 2.26 Å (6 O)", "moved_from_there_Å": 0.1, "initial-state_shift_in_r²SCAN_eV": 0.75, "of_which_the_change_from_the_perfect_film_eV": 0.59, "absorption_in_the_perfect_film": {"cross-section_in_Mb_at_every_0.5_eV_from_528_eV": {"r²SCAN, whole hole": "0.00 0.00 0.00 0.00 0.00 0.01 0.04 0.13 0.34 0.66 0.98 1.21 1.13 0.86 0.61 0.51 0.52 0.57 0.66 0.78 0.84 0.75 0.63 0.66 0.71 0.71 0.60 0.45 0.35 0.29 0.26 0.24 0.24 0.23 0.23 0.25 0.28 0.31 0.31 0.30 0.32", "r²SCAN, half a hole": "0.00 0.00 0.00 0.00 0.01 0.04 0.09 0.21 0.40 0.62 0.95 1.24 1.23 0.96 0.71 0.63 0.62 0.67 0.79 0.95 0.98 0.82 0.78 0.86 0.96 0.94 0.77 0.60 0.46 0.37 0.33 0.31 0.29 0.27 0.29 0.31 0.33 0.33 0.31 0.33 0.36", "LAK, whole hole": "0.00 0.00 0.00 0.00 0.00 0.01 0.05 0.14 0.36 0.65 0.94 1.15 1.11 0.88 0.64 0.53 0.52 0.56 0.66 0.75 0.79 0.69 0.58 0.61 0.66 0.68 0.59 0.44 0.35 0.29 0.26 0.24 0.23 0.23 0.23 0.26 0.29 0.31 0.30 0.30 0.32"}, "peaks_in_eV_(and_Mb)": {"r²SCAN, whole hole": "533.6 (1.22), 538.0 (0.84), 540.3 (0.71)", "r²SCAN, half a hole": "533.7 (1.28), 537.8 (1.00), 540.2 (0.98)", "LAK, whole hole": "533.7 (1.17), 537.9 (0.79), 540.4 (0.68)"}, "edge_eV": {"r²SCAN, whole hole": 531.82, "r²SCAN, half a hole": 531.63, "LAK, whole hole": 531.78}, "mean_energy_eV": {"r²SCAN, whole hole": 538.09, "r²SCAN, half a hole": 538.25, "LAK, whole hole": 538.09}}, "absorption_with_the_defect": {"cross-section_in_Mb_at_every_0.5_eV_from_528_eV": {"r²SCAN, whole hole": "0.00 0.00 0.00 0.00 0.00 0.02 0.08 0.21 0.53 1.02 1.26 1.14 0.85 0.60 0.51 0.48 0.48 0.51 0.56 0.67 0.77 0.73 0.58 0.54 0.60 0.63 0.59 0.51 0.41 0.33 0.33 0.34 0.33 0.31 0.29 0.27 0.27 0.30 0.33 0.33 0.34", "r²SCAN, half a hole": "0.00 0.00 0.00 0.00 0.01 0.05 0.14 0.30 0.63 1.04 1.28 1.24 1.00 0.78 0.64 0.57 0.57 0.60 0.68 0.85 0.94 0.82 0.68 0.68 0.74 0.77 0.75 0.65 0.51 0.44 0.42 0.40 0.38 0.35 0.32 0.31 0.32 0.34 0.35 0.35 0.40", "LAK, whole hole": "0.00 0.00 0.00 0.00 0.01 0.04 0.10 0.25 0.58 1.02 1.17 1.06 0.81 0.61 0.53 0.49 0.49 0.51 0.56 0.66 0.72 0.66 0.54 0.51 0.56 0.59 0.56 0.50 0.41 0.33 0.33 0.33 0.32 0.30 0.28 0.27 0.28 0.31 0.34 0.33 0.34"}, "peaks_in_eV_(and_Mb)": {"r²SCAN, whole hole": "533.0 (1.26), 538.1 (0.78), 540.4 (0.63)", "r²SCAN, half a hole": "533.2 (1.30), 537.9 (0.95), 540.4 (0.77)", "LAK, whole hole": "532.9 (1.17), 538.0 (0.72), 540.5 (0.59)"}, "edge_eV": {"r²SCAN, whole hole": 531.6, "r²SCAN, half a hole": 531.38, "LAK, whole hole": 531.51}, "mean_energy_eV": {"r²SCAN, whole hole": 538.12, "r²SCAN, half a hole": 538.16, "LAK, whole hole": 538.11}}, "change_from_the_perfect_film_eV": {"edge": {"r²SCAN, whole hole": -0.22, "r²SCAN, half a hole": -0.25, "LAK, whole hole": -0.27}, "mean energy": {"r²SCAN, whole hole": 0.03, "r²SCAN, half a hole": -0.09, "LAK, whole hole": 0.02}}, "run_times": ["r²SCAN ground state, with core levels and field gradients, in VASP, 2 runs (161 to 162 atoms): 465 to 601 s each on 16 vCPUs (AMD EPYC, Intel Xeon).", "r²SCAN single point with a core hole, and its absorption at that density, in VASP, 2 runs (161 to 162 atoms): 1,944 to 3,015 s each on 16 vCPUs (AMD EPYC, Intel Xeon).", "r²SCAN single point with half a core hole, and its absorption at that density, in VASP, 2 runs (161 to 162 atoms): 1,598 to 2,622 s each on 16 vCPUs (Intel Xeon).", "LAK single point with a core hole, and its absorption at that density, in VASP, 2 runs (161 to 162 atoms): 1,332 to 2,710 s each on 16 vCPUs (AMD EPYC).", "LAK ground state, with core levels and field gradients, in VASP, 2 runs (161 to 162 atoms): 514 to 786 s each on 16 vCPUs (AMD EPYC, Intel Xeon)."]}